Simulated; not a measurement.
{"material": "amorphous SiO₂/largely crystalline HfO₂ with an oxide layer of 50% Li and 50% Ti", "family": "dipole layers between amorphous silica and largely crystalline hafnia", "design": {"dopant": "Li", "codopant": "Ti", "share": 50}, "added_cations_1e14_per_cm2": {"Li": 3.63, "Ti": 3.63}, "method": "Learned potentials made this structure. NEP89 quenched the two films, and PET-MAD relaxed them, and then, with every mass set to 25 u, melted the middle of the stack at 5000 K, held it at 3200 K for 4.5 ps, cooled it to 1400 K in 9 ps and then to 100 K, and relaxed it. r²SCAN at 500 eV (PAW, Γ point, dipole correction) then relaxed it for up to 12 steps, towards 0.12 eV/Å. Atoms tagged 0 stayed where the potentials put them, and those tagged 2 moved as one body. The undoped stacks' and crystalline oxides' values were calculated beforehand in the DFT code, with the same PAW files. A threshold shift is the vacuum step of a blank, which is the same stack with a layer of HfO₂, less this stack's.", "check_against_measurements": "This method missed its check: for six elements, differences between mean shifts were 0.32 V off, where 0.25 was allowed and predicting no change gives 0.44. That supports a large change's direction, and not its size. The other quantities are unchecked. No measured shift was compared for Li. Measured with Ti alone, in other stacks: about +0.25 V for 1 nm of its oxide (Maeng et al., Applied Physics Letters 96, 082905, 2010).", "limits": "There is no silicon channel, gate metal or fixed charge, and the layer was put at the interface by hand. The potentials have no explicit long-range electrostatics. PET-MAD's energies favour large dipoles more than r²SCAN's do, so it probably exaggerates differences between layers. The slab's free faces can set its gap. The melt's height is fixed by an assumed volume for each oxide, which the added thickness mostly repeats.", "note": "This is one small glass. Its step scatters from glass to glass by 0.6 to 1.2 V, depending on the layer, so only the mean of many is a prediction. A state's shares are as the DFT code divides it among the atoms, and another division would give other shares.", "zero_of_the_shifts": "The blank only adds HfO₂ to HfO₂, which should shift nothing, yet its vacuum step lies 0.26 ± 0.05 V from that of the stack with no layer, for an unknown cause. So the zero of these shifts is unsure by about that much, and those from the blank were mostly more negative than the measured ones.", "threshold_shift_of_all_cells_V": {"mean": -0.652, "standard_error": 0.075, "cells": 128, "mean_from_the_stack_with_no_layer": -0.387}, "r2SCAN": {"vacuum_step_hafnia_less_silica_eV": -0.484, "slab_gap_eV": 3.192, "highest_filled_state_shares": {"O": 0.93, "Si": 0.05, "Hf": 0.0, "Li": 0.01, "Ti": 0.0}, "lowest_empty_state_shares": {"O": 0.21, "Si": 0.02, "Hf": 0.01, "Li": 0.0, "Ti": 0.76}, "threshold_shift_V": 0.03, "largest_force_left_eV_per_angstrom": 0.119, "dopants": {"Li": {"effective_coordination_number": 2.94, "oxygen_bond_angstrom": 1.971, "share_of_its_oxygens_on_Si": 0.46, "share_of_its_oxygens_on_Hf": 0.69}, "Ti": {"effective_coordination_number": 3.94, "oxygen_bond_angstrom": 1.852, "share_of_its_oxygens_on_Si": 0.41, "share_of_its_oxygens_on_Hf": 0.65}}, "Si_O_Si_bridges": 42, "oxygens_on_one_Si": 12, "O_O_bonds": 0}, "structure_from_the_learned_potentials": {"cell_angstrom": [10.5, 10.5, 29.0], "elements": "O O Si Si Si O O O Si O O Si O O Si O Si O Si Si O O O O O Si O Si O O O O Si O Si Si O O Si O O O O Si O O O O O O Si O O Si O O O O O O Si O Si O Si Si O O O Si Si O O O O O O O Hf O O Hf O Hf O Hf Hf O Hf O Hf Hf O O Hf O O O Hf O O O O O O Hf O O Hf O O Hf O O Hf O Hf O Hf O Hf Hf Hf O Hf O Hf O O O Hf O O O O O O O O O Hf O O Hf O Li O Li O Ti Ti Li O O O Ti O Ti O O Li O", "tags": "111000111001100110111010000111100000001000100111101011110011111010111000221111211121221112211211222122211221112111112111122122111212121122111112111111111111111111", "positions_angstrom": [[5.385, 9.694, 11.479], [9.535, 0.38, 11.164], [0.694, 6.123, 11.252], [5.177, 0.056, 7.198], [10.236, 8.836, 7.584], [8.065, 0.122, 8.897], [2.616, 2.785, 14.104], [3.559, 0.585, 10.525], [6.018, 2.894, 11.841], [1.141, 4.42, 7.977], [4.697, 5.555, 6.017], [0.286, 3.074, 11.164], [7.562, 3.094, 12.195], [2.021, 5.082, 5.612], [1.091, 3.98, 6.411], [1.877, 6.902, 12.019], [4.82, 9.634, 13.015], [6.965, 6.523, 7.16], [9.006, 9.882, 10.018], [4.576, 4.147, 9.551], [1.001, 6.283, 9.675], [5.476, 10.496, 8.761], [7.972, 6.661, 9.546], [4.266, 1.364, 6.799], [8.49, 2.088, 7.168], [3.159, 6.142, 6.143], [2.283, 10.496, 5.827], [5.144, 0.308, 10.329], [9.7, 3.047, 10.065], [1.718, 2.396, 10.711], [7.252, 6.624, 12.075], [9.384, 10.019, 6.788], [2.674, 8.983, 6.341], [4.204, 9.258, 6.918], [2.622, 1.268, 6.811], [8.585, 3.684, 6.824], [8.774, 4.814, 8.005], [2.877, 6.382, 7.73], [2.751, 1.711, 9.706], [6.706, 0.15, 6.591], [2.934, 7.616, 5.459], [1.292, 8.655, 7.172], [1.738, 7.525, 14.602], [8.154, 0.487, 7.319], [1.854, 2.555, 6.232], [8.133, 8.822, 10.857], [3.236, 5.018, 9.826], [9.885, 3.084, 15.09], [5.39, 4.106, 10.944], [9.471, 7.399, 7.391], [4.012, 1.957, 14.159], [7.084, 4.106, 6.233], [6.536, 6.611, 14.638], [9.99, 0.638, 12.73], [6.047, 1.594, 10.822], [6.145, 9.497, 13.948], [10.009, 3.853, 5.978], [5.543, 4.683, 8.381], [3.742, 8.443, 13.054], [9.781, 6.844, 11.499], [8.291, 7.222, 10.995], [7.114, 3.254, 14.749], [2.734, 7.217, 13.336], [2.164, 1.002, 8.371], [7.769, 6.562, 13.615], [2.068, 5.464, 8.793], [0.72, 10.245, 13.241], [3.927, 2.716, 9.172], [0.715, 4.571, 11.744], [8.352, 6.4, 8.023], [6.032, 5.204, 6.907], [10.206, 9.215, 9.164], [9.368, 3.353, 21.896], [1.863, 10.213, 21.278], [2.249, 1.738, 19.701], [4.952, 2.796, 13.081], [7.206, 1.626, 17.02], [4.758, 1.666, 20.058], [3.305, 8.614, 21.726], [7.217, 4.8, 16.973], [10.301, 5.282, 19.729], [6.168, 6.498, 16.54], [9.947, 8.697, 23.541], [5.888, 3.584, 20.629], [1.893, 1.618, 23.202], [3.074, 1.577, 21.54], [8.794, 5.201, 18.285], [5.082, 5.715, 20.605], [6.097, 3.148, 16.474], [4.122, 3.395, 21.692], [8.68, 1.434, 21.692], [0.642, 10.394, 19.544], [7.697, 4.438, 19.884], [6.804, 4.77, 22.437], [5.998, 0.166, 20.694], [1.277, 0.955, 15.824], [9.759, 7.047, 21.655], [7.206, 7.76, 23.468], [5.93, 6.634, 22.516], [2.007, 10.082, 18.165], [9.874, 10.188, 21.401], [1.498, 3.569, 21.403], [1.974, 8.665, 23.356], [6.73, 2.203, 21.774], [4.002, 0.447, 13.571], [0.62, 6.94, 23.116], [1.717, 6.829, 21.418], [4.562, 0.008, 17.928], [5.952, 7.489, 19.537], [2.404, 5.042, 19.604], [1.886, 5.044, 23.426], [1.333, 9.664, 15.086], [5.13, 3.248, 18.282], [8.593, 7.963, 13.864], [0.993, 3.49, 19.324], [0.069, 8.383, 19.218], [8.713, 5.257, 21.657], [2.04, 2.959, 17.582], [8.752, 1.683, 18.253], [1.576, 4.978, 15.793], [1.493, 6.851, 19.24], [3.017, 5.19, 21.717], [0.505, 3.402, 23.097], [7.543, 6.985, 18.226], [8.376, 8.556, 22.062], [9.889, 1.437, 23.384], [3.729, 1.794, 18.228], [9.917, 6.542, 17.273], [9.8, 3.438, 17.916], [7.373, 10.35, 22.06], [1.253, 2.9, 15.652], [9.91, 5.228, 23.437], [9.609, 10.433, 18.076], [5.39, 8.405, 21.279], [7.444, 6.99, 20.989], [10.219, 1.78, 19.891], [3.935, 6.78, 22.778], [4.301, 0.038, 21.964], [7.566, 9.009, 16.344], [6.713, 9.343, 19.334], [9.208, 8.435, 17.546], [3.192, 9.242, 15.888], [3.109, 8.131, 19.748], [0.681, 10.287, 22.99], [8.774, 5.322, 13.864], [6.371, 10.114, 17.508], [3.504, 5.941, 13.943], [0.089, 6.702, 15.421], [4.551, 5.364, 16.337], [2.872, 6.108, 15.851], [7.85, 9.448, 14.562], [8.218, 2.191, 10.491], [10.281, 2.277, 12.591], [8.738, 0.403, 13.771], [4.503, 2.083, 15.721], [3.413, 9.017, 17.618], [10.244, 8.855, 15.918], [8.593, 3.47, 13.866], [5.043, 7.737, 17.713], [7.631, 1.27, 19.762], [3.354, 4.298, 13.05], [2.364, 7.138, 17.407]]}, "structure_after_r2SCAN": {"cell_angstrom": [10.5, 10.5, 29.0], "elements": "O O Si Si Si O O O Si O O Si O O Si O Si O Si Si O O O O O Si O Si O O O O Si O Si Si O O Si O O O O Si O O O O O O Si O O Si O O O O O O Si O Si O Si Si O O O Si Si O O O O O O O Hf O O Hf O Hf O Hf Hf O Hf O Hf Hf O O Hf O O O Hf O O O O O O Hf O O Hf O O Hf O O Hf O Hf O Hf O Hf Hf Hf O Hf O Hf O O O Hf O O O O O O O O O Hf O O Hf O Li O Li O Ti Ti Li O O O Ti O Ti O O Li O", "tags": "111000111001100110111010000111100000001000100111101011110011111010111000221111211121221112211211222122211221112111112111122122111212121122111112111111111111111111", "positions_angstrom": [[5.415, 9.704, 11.466], [9.549, 0.423, 11.136], [0.73, 6.152, 11.248], [5.177, 0.056, 7.198], [10.236, 8.836, 7.584], [8.065, 0.122, 8.897], [2.647, 2.772, 14.07], [3.582, 0.612, 10.529], [6.053, 2.898, 11.818], [1.141, 4.42, 7.977], [4.697, 5.555, 6.017], [0.326, 3.116, 11.162], [7.599, 3.107, 12.162], [2.021, 5.082, 5.612], [1.091, 3.98, 6.411], [1.915, 6.947, 11.991], [4.865, 9.631, 13.006], [6.965, 6.523, 7.16], [9.016, 9.897, 10.017], [4.577, 4.148, 9.548], [1.011, 6.3, 9.664], [5.476, 10.496, 8.761], [7.991, 6.679, 9.542], [4.266, 1.364, 6.799], [8.49, 2.088, 7.168], [3.159, 6.142, 6.143], [2.283, 10.496, 5.827], [5.162, 0.321, 10.327], [9.732, 3.13, 10.069], [1.742, 2.424, 10.689], [7.284, 6.637, 12.069], [9.384, 10.019, 6.788], [2.674, 8.983, 6.341], [4.204, 9.258, 6.918], [2.622, 1.268, 6.811], [8.585, 3.684, 6.824], [8.774, 4.814, 8.005], [2.877, 6.382, 7.73], [2.768, 1.72, 9.696], [6.706, 0.15, 6.591], [2.934, 7.616, 5.459], [1.292, 8.655, 7.172], [1.81, 7.524, 14.574], [8.154, 0.487, 7.319], [1.854, 2.555, 6.232], [8.165, 8.835, 10.87], [3.233, 5.012, 9.824], [9.903, 3.078, 15.064], [5.398, 4.105, 10.935], [9.471, 7.399, 7.391], [4.043, 1.945, 14.128], [7.084, 4.106, 6.233], [6.583, 6.638, 14.626], [10.035, 0.662, 12.698], [6.082, 1.602, 10.792], [6.188, 9.514, 13.939], [10.009, 3.853, 5.978], [5.543, 4.683, 8.381], [3.829, 8.405, 13.05], [9.81, 6.856, 11.498], [8.323, 7.234, 10.991], [7.126, 3.295, 14.696], [2.794, 7.198, 13.31], [2.164, 1.002, 8.371], [7.814, 6.589, 13.605], [2.068, 5.464, 8.793], [0.766, 10.249, 13.177], [3.936, 2.721, 9.144], [0.776, 4.603, 11.752], [8.352, 6.4, 8.023], [6.032, 5.204, 6.907], [10.206, 9.215, 9.164], [9.419, 3.365, 21.853], [1.913, 10.226, 21.234], [2.293, 1.752, 19.666], [4.987, 2.767, 13.049], [7.269, 1.651, 16.979], [4.802, 1.672, 20.014], [3.356, 8.626, 21.683], [7.266, 4.799, 16.944], [10.339, 5.296, 19.707], [6.228, 6.498, 16.525], [9.998, 8.71, 23.498], [5.945, 3.599, 20.612], [1.944, 1.631, 23.159], [3.125, 1.59, 21.496], [8.852, 5.208, 18.247], [5.133, 5.735, 20.569], [6.14, 3.153, 16.442], [4.173, 3.408, 21.649], [8.731, 1.447, 21.648], [0.694, 10.411, 19.51], [7.744, 4.451, 19.833], [6.855, 4.782, 22.394], [6.049, 0.181, 20.662], [1.308, 0.95, 15.764], [9.81, 7.06, 21.612], [7.257, 7.773, 23.424], [5.981, 6.646, 22.473], [2.075, 10.102, 18.136], [9.924, 10.201, 21.358], [1.549, 3.582, 21.36], [2.025, 8.678, 23.313], [6.78, 2.208, 21.729], [4.018, 0.427, 13.553], [0.67, 6.952, 23.073], [1.767, 6.841, 21.374], [4.626, 0.018, 17.878], [6.009, 7.506, 19.505], [2.44, 5.052, 19.542], [1.936, 5.057, 23.382], [1.383, 9.663, 15.023], [5.164, 3.25, 18.231], [8.639, 7.988, 13.85], [1.038, 3.499, 19.288], [0.124, 8.406, 19.186], [8.764, 5.269, 21.614], [2.078, 2.942, 17.534], [8.81, 1.693, 18.217], [1.626, 4.971, 15.762], [1.537, 6.858, 19.206], [3.068, 5.202, 21.674], [0.556, 3.414, 23.054], [7.609, 7.001, 18.181], [8.426, 8.569, 22.019], [9.94, 1.449, 23.341], [3.771, 1.787, 18.196], [10.0, 6.551, 17.262], [9.86, 3.451, 17.872], [7.424, 10.363, 22.017], [1.281, 2.896, 15.613], [9.96, 5.24, 23.394], [9.666, 10.451, 18.026], [5.441, 8.417, 21.236], [7.495, 7.007, 20.947], [10.272, 1.793, 19.847], [3.986, 6.793, 22.734], [4.352, 0.05, 21.921], [7.646, 9.056, 16.314], [6.768, 9.354, 19.294], [9.275, 8.448, 17.52], [3.234, 9.263, 15.847], [3.15, 8.143, 19.703], [0.732, 10.299, 22.947], [8.814, 5.345, 13.854], [6.436, 10.141, 17.471], [3.531, 5.896, 13.894], [0.173, 6.709, 15.425], [4.612, 5.364, 16.299], [2.933, 6.095, 15.834], [7.901, 9.48, 14.542], [8.283, 2.224, 10.508], [10.345, 2.295, 12.572], [8.792, 0.437, 13.747], [4.554, 2.079, 15.676], [3.474, 9.032, 17.574], [10.331, 8.852, 15.897], [8.621, 3.493, 13.843], [5.102, 7.751, 17.668], [7.688, 1.272, 19.72], [3.369, 4.267, 13.004], [2.421, 7.145, 17.36]]}, "run_times": ["melt and quench of 2 cells with the learned potential PET-MAD, 64 runs (162 atoms): 2,114 to 5,623 s each on 4 vCPUs (AMD EPYC, Intel Xeon).", "r²SCAN relaxation, 128 runs (162 atoms): 72 to 1,006 s each on 16 vCPUs (AMD EPYC, Intel Xeon).", "HSE06 single point, 4 runs (162 atoms): 407 to 1,090 s each on 16 vCPUs (AMD EPYC, Intel Xeon)."]}